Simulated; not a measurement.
{"material": "amorphous Hf₅₅Sc₄₅ oxide", "nominal_atomic_percent": {"Hf": 19.82, "O": 63.96, "Sc": 16.22}, "how_its_cells_were_made": "The learned potential PET-MAD-S 1.6 cooled 6 melts of about 99 atoms (starting temperature 4100 to 4500 K) at 91 to 300 K/ps, with its pressure corrected to DFT's, to 45% of their starting temperature, and then to 300 K in a few ps. VASP, in r²SCAN+rVV10 without spin, then relaxed each glass's atoms and volume at 0 K. Springs kept the hot anions from pairing. So fast a quench leaves more disorder than a real glass has, and the composition may really crystallise or unmix.", "cells": 6, "density": {"method": "The volume that VASP's r²SCAN+rVV10 gave after the learned potential's quench.", "known_error": "It was 4% from the measured density (root mean square) in 45 oxide glasses and dense films.", "g_per_cm3": 7.29}, "thermal_conductivity": {"method": "Calculated by the harmonic theory of Allen and Feldman, in r²SCAN+rVV10 without spin, by our plane-wave PAW DFT code. That relaxed each cell's atoms again at its volume, to 0.003 eV/Å, and found its force constants by perturbation theory, at 500 eV and Γ. They were interpolated to 4×4×4 wavevectors, with the long-ranged forces of the Born charges. A mode's diffusivity sums its couplings to the others by the heat flux, and we gave that sum's delta function a Gaussian's standard deviation of 1.2 meV, which is four spacings of the lower half of the modes. The modes have Bose–Einstein statistics, and the structure is frozen at every temperature. Anharmonicity, the long free paths of sound waves, any electrons' heat and a film's interfaces are left out.", "known_error": "It usually reads low, and it failed its check on films. For about 55 bulk oxide glasses at room temperature, it gave a median 0.8 of the measured value, and 0.65 to 1.1 for eight in ten. About a quarter of those were measured as diffusivities, which we multiplied by our own heat capacities. For 19 oxide and nitride films the median was 0.8 too, but that range was 0.5 to 1.6, and it predicted the changes between one laboratory's films no better than assuming none. In–Zn and In–Ga–Zn oxides read 0.45 to 0.75, and no oxide of Hf or Zr could be checked. Other temperatures are nearly unchecked, and the cold values can be much lower still, as Si₃N₄'s was at 100 K.", "numerical_tests": "In tests on three to fourteen oxide cells each, other k-points, a higher cutoff or HSE06 moved the value at 300 K by under 2%. Twice the atoms moved Al₂O₃'s by 2%, and SiO₂'s by −1 ± 8%. VASP's force constants, with our own sum, agreed within 3% in two cells.", "at_300_k_w_per_m_k": 0.926, "its_standard_error_over_the_cells": 0.01, "by_cell_at_300_k_w_per_m_k": {"1": 0.886, "2": 0.959, "3": 0.945, "4": 0.91, "5": 0.932, "6": 0.922}, "thermal_diffusivity_at_300_k_mm2_per_s": 0.356, "by_temperature_w_per_m_k": {"100 K": 0.428, "150 K": 0.616, "200 K": 0.757, "250 K": 0.856, "300 K": 0.926, "400 K": 1.01, "500 K": 1.06, "600 K": 1.09}}, "minimum_thermal_conductivity": {"method": "Cahill and Pohl's formula, for comparison, with the speeds of sound from Voigt's averages of VASP's r²SCAN+rVV10 elastic constants. For those a learned potential proposed how the ions follow a strain.", "known_error": "For about 75 oxides and nitrides, the value at 300 K was a median 1.0 times the measured one, and 0.7 to 1.6 for eight in ten. Such cells' Young's moduli average about a fifth under the measured ones, so the speeds are probably a tenth low.", "longitudinal_and_transverse_speeds_km_per_s": [5.43, 2.86], "at_300_k_w_per_m_k": 1.0, "at_high_temperature_w_per_m_k": 1.2}, "thermodynamics": {"method": "Our harmonic sums over the same r²SCAN+rVV10 modes of our DFT code, at constant volume.", "known_error": "They weren't checked against measurements. They leave out anharmonicity, expansion, the glass transition and the configurational entropy.", "heat_capacity_j_per_g_k": {"100 K": 0.138, "150 K": 0.216, "200 K": 0.278, "250 K": 0.324, "300 K": 0.357, "400 K": 0.398, "500 K": 0.421, "600 K": 0.435}, "vibrational_entropy_at_300_k_j_per_k_and_mole_of_atoms": 19.1, "zero_point_energy_mev_per_atom": 68.2}, "vibrations": {"method": "Our sums over the same harmonic r²SCAN+rVV10 modes and Allen–Feldman diffusivities of our DFT code, with the cells pooled. A participation ratio is 1 where all atoms share a mode's energy equally.", "known_error": "They weren't checked against measurements. In four cells of various glasses, VASP's wavenumbers agreed within about 5 cm⁻¹ (root mean square). So small a cell describes the lowest band poorly, and overstates a localised mode's participation ratio.", "columns": ["per cent of the modes", "their mean diffusivity in mm²/s", "per cent of the conductivity at 300 K", "their mean participation ratio at Γ", "per cent of the infrared intensity at Γ, by the Born charges of every cell"], "by_wavenumber_per_cm": {"0 to 50": [1.2, 1.095, 5.0, 0.17, 0.1], "50 to 100": [6.5, 0.544, 12.9, 0.21, 0.7], "100 to 150": [9.1, 0.395, 12.9, 0.23, 1.3], "150 to 200": [8.3, 0.359, 10.4, 0.33, 2.8], "200 to 250": [7.9, 0.333, 8.9, 0.37, 6.2], "250 to 300": [8.0, 0.335, 8.6, 0.4, 11.7], "300 to 350": [8.5, 0.332, 8.5, 0.41, 15.3], "350 to 400": [8.2, 0.333, 7.8, 0.4, 16.2], "400 to 450": [7.8, 0.32, 6.6, 0.39, 13.6], "450 to 500": [7.7, 0.31, 5.8, 0.37, 12.4], "500 to 550": [6.9, 0.281, 4.3, 0.34, 8.3], "550 to 600": [5.6, 0.262, 3.0, 0.31, 4.7], "600 to 650": [4.3, 0.249, 2.0, 0.29, 2.5], "650 to 700": [3.7, 0.254, 1.6, 0.28, 1.8], "700 to 750": [3.3, 0.218, 1.1, 0.22, 1.0], "750 to 800": [2.1, 0.151, 0.4, 0.13, 1.0], "800 to 850": [0.8, 0.074, 0.1, 0.06, 0.5]}}, "dielectric_response": {"method": "Perturbation theory in r²SCAN+rVV10 by our DFT code, on a shifted 2×2×2 mesh, with the ions' part from the harmonic modes at Γ. One soft mode can dominate that part in a cell, so these are medians over every cell.", "known_error": "These weren't themselves checked against measurements. In 356 oxide cells both constants were a median 2% above those of a method in VASP, whose static constant erred by about 25% against measured oxides. That one was 1.6 to 1.8 times too high for five of nine films with much La or Zr, and only 0.4 to 0.6 of the four highest measured constants, those of Nb₂O₅, SrTa₂O₆, LaLuO₃ and a bismuth borate.", "electronic_dielectric_constant": 4.38, "static_dielectric_constant": 19.9, "mean_born_charges_e": {"Hf": 4.95, "O": -2.5, "Sc": 3.8}}, "notes_on_the_results": {"remarks": ["2 of the 6 melts showed Bragg peaks at first, and ended amorphous only when cooled again, faster."]}, "run_times": ["r²SCAN+rVV10 relaxation, perturbation theory with a field and Allen–Feldman sums in our DFT code, 6 runs (97 to 100 atoms): 492 to 779 s each on 16 vCPUs (AMD EPYC)."]}